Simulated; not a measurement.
{"property": "formation energy and charge levels of a defect in a 2D semiconductor or insulator", "host": "monolayer MoS₂ (2H)", "formula": "MoS2", "defect": "a vacancy on a site of Mo beside a vacancy on a site of S", "symbol": "v_Mo–v_S", "series": ["Atoms on a site of Mo, beside a vacancy on a site of S, in monolayer MoS₂, with what is put in changing", "Monolayers with a vacancy on the site of a cation beside a vacancy on the site of an anion, with the host changing"], "method": "Plane-wave PAW DFT in our DFT code, on a free-standing monolayer that repeats only in its plane, with no symmetry and no vibrations. r²SCAN+rVV10 made 96 rough relaxations in a cell of 48 sites at one k-point, from different sites, remade bonds, random moves and net spins, and from the lowest neutral shapes among 120 relaxations in the learned potential PET-MAD and in another. r²SCAN+rVV10 relaxed the lowest few at each charge in the main cell of 108 sites at Γ, and HSE06, which has no dispersion here, relaxed the lowest few of those, and each charge's shape at the next. r²SCAN+rVV10 also tried HSE06's lowest. rev-vdW-DF2 relaxed only r²SCAN+rVV10's lowest, or failing that HSE06's. Each of these three functionals has its own lattice, which is held. Forces were brought under 0.025 eV/Å. The charges from −2 to +2 were tried. The screened hybrid is a single point on HSE06's structure. It is r²SCAN with a share of exact exchange that follows the sheet's calculated screening, from 6% at short range to 100% at long range. Spin–orbit coupling is only in the values that name it, which are single points with any moment along the normal. Each listed charge's lowest state in the main cell was tested by our DFT code's search for lower electronic states. A charged cell is corrected to a lone defect by our own form of the dielectric-slab correction (after Komsa and others, Phys. Rev. X 4, 031044), with r²SCAN+rVV10's static polarisabilities and the far atoms' potentials. The large cell has 243 sites.", "lab_check_and_known_error": "This kind missed its lab check for levels, sites and ionisation energies, and passed it for the type of doping. The levels were measured by tunnelling in Mo and W dichalcogenides on substrates, while these sheets are free, and are themselves uncertain by 0.1 to 0.35 eV. With spin–orbit shifts added, HSE06's one-electron levels missed 21 measured depths by 0.30 eV on average (14% of the gap, against a mark of 10%), mostly by being shallower, and ordered 87% of clearly different pairs rightly. Its charge transition levels missed 12 by 0.29 eV (15%), the screened hybrid's by 0.27 (14%), and both ordered only 55% rightly. HSE06 had the measured type of doping in 24 of 26 cases, and the site, shape or spin in 10 of 14, some of them measured on thicker crystals, and two hosts' ionisation energies missed by 3% on average. Before doubtful measurements were set aside those were 25 of 29, 10 of 15 and, for three hosts, 6%. No formation energy was checked against a measurement. In r²SCAN+rVV10, and mostly in Mo and W dichalcogenides, a cell about twice as large moved formation energies and levels by 0.02 eV on average (under 1% of the mean energy or gap), though a shallow carrier's can move by 0.2. In that functional VASP repeated 49 formation energies to 0.02 eV on average (0.7% of their mean size), and 99 levels to under 0.01 eV (0.3% of the gap). In 59 cases from across this kind, a search with three times the starts found an HSE06 state that was over 0.1 eV lower (4% of a typical gap) at 10 of 195 charges, by up to 0.85 eV, though at none in a Mo or W dichalcogenide.", "definitions": "A defect counts as named while its guests stay near their sites and no other atom leaves its own by most of a bond. Other defects of the same atoms, such as swaps, weren't searched in full. Charge transition levels are thermodynamic, between the lowest shapes and spins found at each charge, and include the weakly screened energy of charging a sheet in vacuum. Of the band gaps, only the screened hybrid's and G₀W₀'s have that energy too, so a level just beyond another method's edge (a negative depth) can be inside a free sheet's gap. The screened hybrid's depths can be a few tenths of an eV too large, as its gap is mostly wider than G₀W₀'s and lacks spin–orbit coupling. A substrate or a dielectric would narrow the gap, and make donors and acceptors shallower. A carrier spreads over the cell if its mean weight on the outer half of the atoms is over 60% of that on all. A charge that is only such a carrier isn't counted, and a method that doesn't hold a charge has no value for its levels. A defect that is positive at mid-gap acts as a donor, and one that is negative as an acceptor, while a neutral one may still be a deep trap. There two charges are given where a level lies within 0.1 eV, and a neutral defect's spread carrier counts as given up. The screening length is 2π times the in-plane polarisability. One-electron levels are Kohn–Sham eigenvalues above that method's valence band, aligned by the far atoms with no charge correction. They're among the ten bands on either side of the last filled one, less those that spread over the cell. Without spin or spin–orbit coupling each holds two electrons. HSE06's solid reservoirs have r²SCAN+rVV10's cells, which are scaled to its own minimum unless they hold layers, chains or molecules. In a limit that is rich in one of the host's elements, the monolayer sets the other's, and no further compound is considered. A method in which the monolayer is unstable against its elements has no such limits. Heights count from the bent sheet, and nearest atoms are in Å from the defect's middle, with z along the normal. Moments are Hirshfeld's. A small v is a vacancy.", "notes": ["v_Mo–v_S(0) has opposed moments in HSE06, which favours them, so it may be a broken-symmetry stand-in for the true spin state. Its largest moment is 0.3 μB there, and 0.0 in r²SCAN+rVV10.", "v_Mo–v_S(-2) has another spin within 0.05 eV in HSE06, so its spin is undecided.", "In HSE06 the level to the charge +2 lies well inside the valence band, and isn't listed.", "In HSE06 the charge +1 is stable over less than 0.15 eV, which is within the method's error."], "host_values": {"lattice_constants_Å": {"HSE06": [3.15], "r²SCAN+rVV10": [3.172], "rev-vdW-DF2": [3.17]}, "bonds_in_HSE06_Å": {"Mo–S": [2.39]}, "band_gap_eV": {"HSE06": 2.22, "screened hybrid": 2.75, "r²SCAN+rVV10": 1.77, "rev-vdW-DF2": 1.73, "r²SCAN+rVV10 with spin–orbit coupling": 1.73, "G₀W₀ from r²SCAN, on HSE06's structure": 2.49}, "valence_band_from_the_vacuum_eV": {"HSE06": -6.38, "screened hybrid": -6.66, "r²SCAN+rVV10": -6.16, "rev-vdW-DF2": -6.16, "r²SCAN+rVV10 with spin–orbit coupling": -6.12}, "static_screening_length_in_r²SCAN+rVV10_Å": 42.2, "formation_energy_eV_per_formula_unit": {"HSE06": -2.92, "r²SCAN+rVV10": -2.78, "rev-vdW-DF2": -2.68}}, "formation_energy_when_neutral_eV": {"from bcc Mo and α-S": {"HSE06": 8.79, "r²SCAN+rVV10": 8.26, "rev-vdW-DF2": 7.93, "r²SCAN+rVV10 in the large cell": 8.29}, "Mo-rich": {"HSE06": 7.33, "r²SCAN+rVV10": 6.87, "rev-vdW-DF2": 6.59}, "S-rich": {"HSE06": 5.87, "r²SCAN+rVV10": 5.48, "rev-vdW-DF2": 5.26}}, "energy_to_part_it_into_its_two_neutral_defects_eV": {"HSE06": 2.14, "r²SCAN+rVV10": 2.21, "rev-vdW-DF2": 2.01}, "charge_with_the_Fermi_level_at_mid_gap": {"HSE06": "0 or -1", "screened hybrid": "0", "r²SCAN+rVV10": "0", "rev-vdW-DF2": "0"}, "charges_stable_within_the_gap": {"HSE06": [1, 0, -1], "screened hybrid": [1, 0, -1, -2]}, "charge_transition_levels": [{"transition": "(+1/0)", "from_the_vacuum_eV": {"HSE06": -6.25, "screened hybrid": -6.23, "r²SCAN+rVV10": -6.22, "rev-vdW-DF2": -6.24, "r²SCAN+rVV10 with spin–orbit coupling": -6.22, "r²SCAN+rVV10 in the large cell": -6.22}, "above_the_valence_band_eV": {"HSE06": 0.12, "screened hybrid": 0.43, "r²SCAN+rVV10": -0.06, "rev-vdW-DF2": -0.08, "r²SCAN+rVV10 with spin–orbit coupling": -0.1, "r²SCAN+rVV10 in the large cell": -0.06}, "below_the_conduction_band_eV": {"HSE06": 2.1, "screened hybrid": 2.33, "r²SCAN+rVV10": 1.83, "rev-vdW-DF2": 1.81, "r²SCAN+rVV10 with spin–orbit coupling": 1.83, "r²SCAN+rVV10 in the large cell": 1.83}}, {"transition": "(0/-1)", "from_the_vacuum_eV": {"HSE06": -5.19, "screened hybrid": -5.15, "r²SCAN+rVV10": -5.15, "rev-vdW-DF2": -5.12, "r²SCAN+rVV10 with spin–orbit coupling": -5.14, "r²SCAN+rVV10 in the large cell": -5.16}, "above_the_valence_band_eV": {"HSE06": 1.19, "screened hybrid": 1.51, "r²SCAN+rVV10": 1.01, "rev-vdW-DF2": 1.04, "r²SCAN+rVV10 with spin–orbit coupling": 0.98, "r²SCAN+rVV10 in the large cell": 1.0}, "below_the_conduction_band_eV": {"HSE06": 1.03, "screened hybrid": 1.24, "r²SCAN+rVV10": 0.76, "rev-vdW-DF2": 0.68, "r²SCAN+rVV10 with spin–orbit coupling": 0.75, "r²SCAN+rVV10 in the large cell": 0.77}}, {"transition": "(-1/-2)", "from_the_vacuum_eV": {"HSE06": -4.11, "screened hybrid": -4.09, "r²SCAN+rVV10": -4.1, "rev-vdW-DF2": -4.19, "r²SCAN+rVV10 with spin–orbit coupling": -4.1, "r²SCAN+rVV10 in the large cell": -4.12}, "above_the_valence_band_eV": {"HSE06": 2.27, "screened hybrid": 2.57, "r²SCAN+rVV10": 2.06, "rev-vdW-DF2": 1.97, "r²SCAN+rVV10 with spin–orbit coupling": 2.02, "r²SCAN+rVV10 in the large cell": 2.04}, "below_the_conduction_band_eV": {"HSE06": -0.04, "screened hybrid": 0.19, "r²SCAN+rVV10": -0.29, "rev-vdW-DF2": -0.25, "r²SCAN+rVV10 with spin–orbit coupling": -0.3, "r²SCAN+rVV10 in the large cell": -0.27}}], "agreement_of_the_methods": "HSE06, r²SCAN+rVV10 and rev-vdW-DF2 agree on the sign of the formation energy from the elements, and span 0.86 eV, or 10% of the largest. HSE06, screened hybrid, r²SCAN+rVV10 and rev-vdW-DF2 agree on its charge at mid-gap, though a level lies close to there. From the vacuum, the 4 functionals' (+1/0) levels span 0.03 eV, or 1% of HSE06's gap. From the vacuum, the 4 functionals' (0/-1) levels span 0.07 eV, or 3% of HSE06's gap. From the vacuum, the 4 functionals' (-1/-2) levels span 0.10 eV, or 5% of HSE06's gap.", "states": [{"charge": 1, "method": "HSE06", "net_spin_μB": 1, "structure": "One S lies 1.14 Å sideways from a site of Mo, with 2 Mo at 2.26 Å. From it, that site's other neighbours are 4 S at 3.05 Å. A site of S is empty, and around it Mo–Mo is 3.00 Å, against 3.15 Å in the perfect sheet. A site of S is empty, and around it Mo–Mo is 3.00 Å, against 3.15 Å in the perfect sheet.", "largest_moments_μB": ["S 0.27", "S 0.26", "S 0.26", "S 0.26", "Mo -0.17", "Mo 0.16", "Mo -0.07"], "Bader_charges_e": ["S -0.64"], "one_electron_levels_in_the_gap_eV": {"HSE06": ["1.07: up, empty, 65% on Mo, 35% on S", "1.20: up, empty, 66% on Mo, 34% on S", "1.85: up, empty, 66% on Mo, 34% on S", "2.13: up, empty, 51% on S, 49% on Mo", "0.75: down, empty, 93% on S, 7% on Mo", "1.06: down, empty, 62% on Mo, 38% on S", "1.21: down, empty, 65% on Mo, 35% on S", "1.83: down, empty, 66% on Mo, 34% on S", "2.04: down, empty, 78% on Mo, 22% on S", "2.15: down, empty, 53% on S, 47% on Mo"], "r²SCAN+rVV10 with spin–orbit coupling": ["0.29: empty", "0.60: empty", "0.64: empty", "0.68 (×2): empty", "1.19 (×2): empty", "1.53: empty", "1.57 (×3): empty"]}, "charge_correction_eV": 0.74, "nearest_atoms": ["S 0.00 -0.06 0.00", "Mo 1.50 1.64 0.00", "Mo -1.50 1.64 0.00", "S 1.62 -2.16 1.51", "S -1.62 -2.16 -1.51", "S -1.62 -2.16 1.51", "S 1.62 -2.16 -1.52", "S 3.07 0.63 1.52", "S 3.07 0.63 -1.53", "S -3.07 0.63 1.53", "S -3.07 0.63 -1.52", "S -1.57 3.35 1.58", "S -1.57 3.35 -1.58", "S 1.57 3.35 1.58", "S 1.57 3.35 -1.58", "Mo 3.17 -1.21 0.00", "Mo -3.17 -1.21 0.00", "Mo 1.66 -3.94 0.00", "Mo -1.66 -3.94 0.00"], "next_states_found": [{"higher_by_eV": {"HSE06": 0.05}, "net_spin_μB": 1, "structure": "A site of Mo is empty, and around it S–S is 2.93, 3.03, 3.05, 3.07, 3.09 and 3.32 Å, against 3.09 and 3.15 Å in the perfect sheet. A site of S is empty, and around it Mo–Mo is 3.15 Å, against 3.15 Å in the perfect sheet. The two sites are 2.39 Å apart. Its moments are opposed (a broken-symmetry state), so this isn't a true gap between multiplets."}, {"higher_by_eV": {"HSE06": 0.09}, "net_spin_μB": 3, "structure": "A site of Mo is empty, and around it S–S is 3.01 (×2), 3.06 (×2), 3.14 and 3.28 Å, against 3.09 and 3.15 Å in the perfect sheet. A site of S is empty, and around it Mo–Mo is 3.18 Å, against 3.15 Å in the perfect sheet. The two sites are 2.39 Å apart."}]}, {"charge": 0, "method": "HSE06", "net_spin_μB": 0, "structure": "One S lies 1.10 Å sideways from a site of Mo, with 2 Mo at 2.27 Å. From it, that site's other neighbours are 4 S at 3.08 Å. A site of S is empty, and around it Mo–Mo is 2.99 Å, against 3.15 Å in the perfect sheet. A site of S is empty, and around it Mo–Mo is 2.99 Å, against 3.15 Å in the perfect sheet.", "largest_moments_μB": ["Mo -0.27", "Mo 0.27", "Mo 0.06", "Mo -0.06"], "Bader_charges_e": ["S -0.61"], "one_electron_levels_in_the_gap_eV": {"HSE06": ["0.24: up, filled, 93% on S, 7% on Mo", "1.24: up, empty, 66% on Mo, 34% on S", "1.40: up, empty, 63% on Mo, 37% on S", "1.93: up, empty, 66% on Mo, 34% on S", "0.24: down, filled, 93% on S, 7% on Mo", "1.24: down, empty, 66% on Mo, 34% on S", "1.40: down, empty, 63% on Mo, 37% on S", "1.93: down, empty, 66% on Mo, 34% on S"], "r²SCAN+rVV10 with spin–orbit coupling": ["0.00 (×2): filled", "0.23 (×2): filled", "0.77 (×2): empty", "0.87 (×2): empty", "1.30 (×2): empty", "1.68 (×2): empty"]}, "nearest_atoms": ["S 0.00 -0.09 0.00", "Mo -1.49 1.62 0.00", "Mo 1.49 1.62 0.00", "S 1.69 -2.14 -1.55", "S -1.69 -2.14 1.56", "S 1.69 -2.14 1.56", "S -1.69 -2.15 -1.56", "S 3.07 0.63 -1.52", "S -3.07 0.63 -1.52", "S 3.07 0.63 1.53", "S -3.07 0.63 1.52", "S -1.57 3.34 1.57", "S -1.57 3.34 -1.57", "S 1.57 3.34 -1.57", "S 1.57 3.34 1.57", "Mo 1.67 -3.88 0.00", "Mo -1.67 -3.88 0.00", "Mo 3.19 -1.21 0.00", "Mo -3.19 -1.21 0.00"], "next_states_found": [{"higher_by_eV": {"HSE06": 0.19}, "net_spin_μB": 2, "structure": "One S lies 1.16 Å sideways from a site of Mo, with 2 Mo at 2.26 Å. From it, that site's other neighbours are 4 S at 3.00 (×2) and 3.20 (×2) Å. A site of S is empty, and around it Mo–Mo is 3.19 Å, against 3.15 Å in the perfect sheet. A site of S is empty, and around it Mo–Mo is 3.19 Å, against 3.15 Å in the perfect sheet."}, {"higher_by_eV": {"HSE06": 0.29}, "net_spin_μB": 4, "structure": "A site of Mo is empty, and around it S–S is 3.01 (×2), 3.03, 3.08 (×2) and 3.19 Å, against 3.09 and 3.15 Å in the perfect sheet. A site of S is empty, and around it Mo–Mo is 3.14 Å, against 3.15 Å in the perfect sheet. The two sites are 2.39 Å apart."}]}, {"charge": -1, "method": "HSE06", "net_spin_μB": 1, "structure": "One S lies 1.09 Å sideways from a site of Mo, with 2 Mo at 2.26 Å. From it, that site's other neighbours are 4 S at 3.06 Å. A site of S is empty, and around it Mo–Mo is 3.14 Å, against 3.15 Å in the perfect sheet. A site of S is empty, and around it Mo–Mo is 3.14 Å, against 3.15 Å in the perfect sheet.", "largest_moments_μB": ["Mo 0.48", "Mo 0.48", "Mo -0.06"], "Bader_charges_e": ["S -0.64"], "one_electron_levels_in_the_gap_eV": {"HSE06": ["0.12: up, filled, 64% on Mo, 36% on S", "0.29: up, filled, 93% on S, 7% on Mo", "0.48: up, filled, 64% on Mo, 36% on S", "1.54: up, empty, 60% on Mo, 40% on S", "1.92: up, empty, 66% on Mo, 34% on S", "0.09: down, filled, 56% on Mo, 44% on S", "0.36: down, filled, 93% on S, 7% on Mo", "0.41: down, filled, 67% on Mo, 33% on S", "1.52: down, empty, 65% on Mo, 35% on S", "1.59: down, empty, 57% on Mo, 43% on S", "2.16: down, empty, 67% on Mo, 33% on S"], "r²SCAN+rVV10 with spin–orbit coupling": ["0.05: filled", "0.13: filled", "0.30 (×2): filled", "0.35: filled", "0.54: filled", "1.07 (×2): empty", "1.13: empty", "1.29: empty", "1.51: empty"]}, "charge_correction_eV": 0.76, "nearest_atoms": ["S 0.00 -0.09 0.01", "Mo -1.57 1.54 0.00", "Mo 1.57 1.54 0.00", "S 1.69 -2.12 -1.54", "S -1.69 -2.12 -1.54", "S 1.69 -2.12 1.55", "S -1.69 -2.12 1.55", "S -1.57 3.32 1.55", "S -1.57 3.32 -1.55", "S 1.57 3.32 -1.55", "S 1.57 3.32 1.55", "S 3.12 0.63 1.55", "S 3.12 0.63 -1.54", "S -3.12 0.63 -1.55", "S -3.12 0.63 1.55", "Mo 1.67 -3.86 0.00", "Mo -1.67 -3.86 0.00", "Mo 3.21 -1.19 0.00", "Mo -3.21 -1.19 0.00"], "next_states_found": [{"higher_by_eV": {"HSE06": 0.19}, "net_spin_μB": 3, "structure": "A site of Mo is empty, and around it S–S is 2.97, 3.01 (×3), 3.02 and 3.18 Å, against 3.09 and 3.15 Å in the perfect sheet. A site of S is empty, and around it Mo–Mo is 3.12 Å, against 3.15 Å in the perfect sheet. The two sites are 2.39 Å apart."}]}, {"charge": -2, "method": "HSE06", "net_spin_μB": 0, "structure": "One S lies 1.07 Å sideways from a site of Mo, with 2 Mo at 2.26 Å. From it, that site's other neighbours are 4 S at 3.03 Å. A site of S is empty, and around it Mo–Mo is 3.25 Å, against 3.15 Å in the perfect sheet. A site of S is empty, and around it Mo–Mo is 3.25 Å, against 3.15 Å in the perfect sheet.", "Bader_charges_e": ["S -0.65"], "one_electron_levels_in_the_gap_eV": {"HSE06": ["0.03: up, filled, 61% on Mo, 39% on S", "0.12: up, filled, 89% on S, 11% on Mo", "0.40: up, filled, 66% on Mo, 34% on S", "0.47: up, filled, 93% on S, 7% on Mo", "0.86: up, filled, 64% on Mo, 35% on S", "1.83: up, empty, 56% on Mo, 44% on S", "2.16: up, empty, 66% on Mo, 34% on S", "0.03: down, filled, 61% on Mo, 39% on S", "0.12: down, filled, 89% on S, 11% on Mo", "0.40: down, filled, 66% on Mo, 34% on S", "0.47: down, filled, 93% on S, 7% on Mo", "0.86: down, filled, 64% on Mo, 35% on S", "1.83: down, empty, 56% on Mo, 44% on S", "2.16: down, empty, 66% on Mo, 34% on S"], "r²SCAN+rVV10 with spin–orbit coupling": ["0.06 (×2): filled", "0.11 (×4): filled", "0.39 (×2): filled", "0.46 (×2): filled", "0.85 (×2): filled", "1.34 (×2): empty", "1.53 (×2): empty"]}, "charge_correction_eV": 3.05, "nearest_atoms": ["S 0.00 -0.50 0.00", "Mo -1.62 1.07 0.00", "Mo 1.62 1.07 0.00", "S -1.69 -2.49 1.53", "S 1.69 -2.49 1.53", "S 1.69 -2.49 -1.53", "S -1.69 -2.49 -1.53", "S 1.58 2.89 -1.53", "S -1.58 2.89 1.53", "S -1.58 2.89 -1.53", "S 1.58 2.89 1.53", "Mo 1.70 -4.23 0.00", "Mo -1.70 -4.23 0.00", "S 3.17 0.24 -1.57", "S -3.17 0.24 1.57", "S -3.17 0.24 -1.57", "S 3.17 0.24 1.57", "Mo 3.25 -1.54 0.00", "Mo -3.25 -1.54 0.00"], "next_states_found": [{"higher_by_eV": {"HSE06": 0.01}, "net_spin_μB": 0, "structure": "A site of Mo is empty, and around it S–S is 2.98, 3.00, 3.08 (×2), 3.28 and 3.46 Å, against 3.09 and 3.15 Å in the perfect sheet. A site of S is empty, and around it Mo–Mo is 3.18 Å, against 3.15 Å in the perfect sheet. The two sites are 2.39 Å apart."}, {"higher_by_eV": {"HSE06": 0.03}, "net_spin_μB": 2, "structure": "One S lies 1.13 Å sideways from a site of Mo, with 2 Mo at 2.25 Å. From it, that site's other neighbours are 4 S at 3.06 Å. A site of S is empty, and around it Mo–Mo is 3.09 Å, against 3.15 Å in the perfect sheet. A site of S is empty, and around it Mo–Mo is 3.09 Å, against 3.15 Å in the perfect sheet."}]}], "lowest_neutral_shapes_of_the_search": [{"method": "r²SCAN+rVV10, roughly, in the small cell", "above_the_lowest_eV": 0.0, "net_spin_μB": 0, "structure": "One S lies 1.10 Å sideways from a site of Mo, with 2 Mo at 2.29 Å. From it, that site's other neighbours are 4 S at 3.08 Å. A site of S is empty, and around it Mo–Mo is 3.05 Å, against 3.17 Å in the perfect sheet. A site of S is empty, and around it Mo–Mo is 3.05 Å, against 3.17 Å in the perfect sheet."}, {"method": "r²SCAN+rVV10, roughly, in the small cell", "above_the_lowest_eV": 0.53, "net_spin_μB": 4, "structure": "A site of Mo is empty, and around it S–S is 3.04 (×2), 3.07 (×3) and 3.21 Å, against 3.11 and 3.17 Å in the perfect sheet. A site of S is empty, and around it Mo–Mo is 3.18 Å, against 3.17 Å in the perfect sheet. The two sites are 2.41 Å apart."}, {"method": "r²SCAN+rVV10, roughly, in the small cell", "above_the_lowest_eV": 0.53, "net_spin_μB": 2, "structure": "A site of Mo is empty, and around it S–S is 2.06, 2.88, 3.01, 3.13 (×2) and 3.17 Å, against 3.11 and 3.17 Å in the perfect sheet. A site of S is empty, and around it Mo–Mo is 3.22 Å, against 3.17 Å in the perfect sheet. The two sites are 2.41 Å apart. Of the host's atoms, these have drawn together: S–S from 3.11 to 2.06 Å."}], "run_times": ["r²SCAN+rVV10 single point in our DFT code (48 atoms): 16 s on 4 vCPUs (AMD EPYC).", "r²SCAN+rVV10 rough relaxations of the search, up to eight in turn, in our DFT code, 23 runs (46 atoms): 45 to 908 s each on 4 vCPUs (AMD EPYC, Intel Xeon).", "relaxations with a learned potential, and not DFT (46 atoms): 3 s on one shared H100.", "relaxations with the learned potential PET-MAD, and not DFT (46 atoms): 88 s on 16 vCPUs (Intel Xeon).", "r²SCAN+rVV10 single point in our DFT code, 7 runs (106 to 108 atoms): 25 to 94 s each on 16 vCPUs (AMD EPYC).", "r²SCAN+rVV10 relaxation in our DFT code, 17 runs (106 atoms): 42 to 278 s each on 16 vCPUs (AMD EPYC, Intel Xeon).", "HSE06 single point in our DFT code (108 atoms): 13 s on one H200.", "HSE06 relaxation in our DFT code, 19 runs (106 atoms): 14 to 35 s each on one H200.", "HSE06 relaxation in our DFT code (106 atoms): 14 s on one H100.", "HSE06 search for a lower electronic state in our DFT code, 4 runs (106 atoms): 41 to 54 s each on one H200.", "HSE06 search for a lower electronic state in our DFT code, 2 runs (106 atoms): 34 to 156 s each on one H100.", "r²SCAN+rVV10 search for a lower electronic state in our DFT code, 7 runs (106 atoms): 146 to 2,420 s each on 16 vCPUs (AMD EPYC, Intel Xeon).", "screened hybrid single point in our DFT code (108 atoms): 22 s on one H200.", "screened hybrid single point with a search for a lower electronic state in our DFT code, 5 runs (106 atoms): 30 to 139 s each on one H200.", "rev-vdW-DF2 single point in our DFT code (108 atoms): 21 s on 16 vCPUs (AMD EPYC).", "rev-vdW-DF2 relaxation with a search for a lower electronic state in our DFT code, 5 runs (106 atoms): 54 to 265 s each on 16 vCPUs (AMD EPYC).", "r²SCAN+rVV10 spin–orbit single point in our DFT code (108 atoms): 10 s on one H200.", "r²SCAN+rVV10 spin–orbit single point with a search for a lower electronic state in our DFT code, 4 runs (106 atoms): 14 to 29 s each on one H200.", "r²SCAN+rVV10 single point in our DFT code (243 atoms): 14 s on one H200.", "r²SCAN+rVV10 relaxation in our DFT code, 5 runs (241 atoms): 12 to 28 s each on one H200.", "HSE06 search for a lower electronic state in our DFT code, 2 runs (106 atoms): 1,069 to 1,481 s each on 32 vCPUs (Intel Xeon).", "r²SCAN+rVV10 spin–orbit single point with a search for a lower electronic state in our DFT code (106 atoms): 31 s on one H100."]}